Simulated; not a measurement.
{"formula": "KTe2I8", "space_group": "C2/m", "property": "orbital make-up of the electronic states", "method": {"name": "r²SCAN+rVV10, with Löwdin's projections of the states", "program": "our DFT code", "known_error": "In our tests on 61 crystals, our DFT code and VASP agreed within 0.05 eV on a centre and 1 point on a share nine times in ten, but another choice of orbitals often changes a share by 10 to 60% of itself, and typically moves a centre by 0.1 eV, or by 0.3 for an early metal's d and 0.7 for a metal's p."}, "notes": ["Our DFT code projects the states on free atoms' orbitals, made orthogonal by Löwdin's method, and our own script averages over energy, so counts and shares are approximate.", "A shell's centre is the mean energy of the middle 80% of its filled states, over all its element's atoms, and its marks are the means around their 10% and 90% points. Its count includes its share of the bonds, so a formally empty shell has one too.", "Energies are from the Fermi level, and states are counted down to −17 eV. A shell may have gaps between its marks, so its centre is a mean and needn't be a level. Weight in a distant band can pull a mark far out, and the centre too.", "Densities of states are of both spins, and are converged to about 5%, except beside narrow peaks and in dips. Those at the Fermi level are averaged over about 0.1 eV, so beside a steep edge they take in its tail.", "The empty d shell of K isn't projected on, though those of Ca, Sr and Ba are. So the other atoms' figures take in part of that weight, and can read up to about a fifth higher than they would beside one of those three.", "The rest of the states lies in shells that aren't named, such as most elements' outer s, or in no orbital, as between the atoms. Most metals' empty p shells aren't projected on, so their neighbours' counts and shares take in part of that weight.", "These states are calculated without spin–orbit coupling, which would split I 5p and Te 5p."], "caution": "The crystal's structure or ground state is in some doubt; see the notes after the results.", "values": {"filled_shells": {"K 3p": {"electrons_per_atom": 6.0, "centre_eV": -14.12, "lower_mark_eV": -14.2, "upper_mark_eV": -14.1}, "Te 5s": {"electrons_per_atom": 2.0, "centre_eV": -12.0, "lower_mark_eV": -14.2, "upper_mark_eV": -5.4}, "Te 5p": {"electrons_per_atom": 3.4, "centre_eV": null, "lower_mark_eV": null, "upper_mark_eV": -1.9}, "I 5p": {"electrons_per_atom": 5.2, "centre_eV": -2.08, "lower_mark_eV": -4.5, "upper_mark_eV": -1.0}}, "states_at_the_fermi_level_per_eV_per_atom": 0.093, "mean_states_per_eV_per_atom_in_ranges_from_the_fermi_level": {"−1.5 to 0 eV": 0.89, "−0.3 to 0 eV": 0.1, "0 to 0.3 eV": 0.09, "0 to 1.5 eV": 0.17}, "shares_at_the_fermi_level_percent": {"I 5p": 52, "Te 5p": 41, "Te 5s": 3, "the rest": 5}, "states_at_the_fermi_level_per_eV_per_atom_of_its_element": {"Te 5s": 0.013, "Te 5p": 0.21, "I 5p": 0.066}}, "structure": {"cell": {"a": 16.796, "b": 6.126, "c": 9.354, "beta": 105.15}, "sites": [["K", "2a", 0, 0, 0], ["Te", "4i", 0.3812, 0, 0.3138], ["I", "4i", 0.1098, 0, 0.6859], ["I", "4i", 0.2159, 0, 0.3214], ["I", "4i", 0.3568, 0, 0.0017], ["I", "4i", 0.431, 0, 0.658]], "relaxed_in": "r²SCAN+rVV10", "starting_structure": "a calculated one from the Alexandria database"}, "ground_state": {"method": "r²SCAN+rVV10", "program": "our DFT code", "energy_above_hull_meV_per_atom": 37, "magnetic_order": "none"}, "notes_on_the_results": {"notes": ["Part of Te 5p lies far down, among the s bands, which pull its lower mark down to −9.3 eV, and can pull its centre too, which comes out at −4.58 eV, so neither is given as a value.", "Within 1.5 eV of the Fermi level the density of states, per eV and atom and averaged over about 0.1 eV, is highest (1.93) at −1.10 eV. It stays above half of that from −2.93 to −0.83 eV, which reaches beyond those 1.5 eV. Within 1.5 eV of the Fermi level it is lowest (0.073) at +0.75 eV.", "The remaining notes are on the crystal's structure and ground state.", "The crystal's relaxation moved far from the starting structure.", "The crystal's strongest bonds, judged by their lengths, formed layers before its relaxation, and now form a three-dimensional network.", "In our runs, under 1% of the halogen-rich crystals that began from a measured structure were metals without moments. So the real crystal may distort, split its valences or take moments, and have a gap, though HSE06 seldom opened one in such a metal's own structure."]}, "run_times": {"this_property": ["Our DFT code, r²SCAN+rVV10 single point with density of states (11 atoms, 144 k-points, 1,152-point k-mesh for the density of states): 3.2 min on 16 vCPUs (Intel Xeon)."]}}